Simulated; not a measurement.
{"subject": "Segregation of Al to the coincidence interface of Cu(111) with W(110)", "series": ["Guests at the coincidence interface of Cu(111) with W(110), in which the guest changes", "Al at the interfaces of Cu (fcc), in which the other material or the faces that meet changes"], "method": "Plane-wave PAW r²SCAN, at a cutoff of 450 eV, with no spin–orbit coupling, zero-point energy or entropy. The periodic cell has 184 sites and one guest for every 1.11 nm² of the interface, 8.8 Å from its images. Its size is fixed, and its second interface, whose atoms are held, is 12.6 Å away across the Cu. The learned potential PET-MAD proposed forms at the interface from 25 starts. r²SCAN relaxed 7 of those forms, mostly the likeliest to be lowest. The perfect crystal, in a cell of 108 sites, was searched likewise. The starts had the guest both on sites and in holes, and an atom that it replaces goes to the perfect crystal. A guest beside a vacancy wasn't tried, and a large one may lie lower there. Nor was it tried on the sites of the W or inside that, where it may lie lower. Relaxations ran to 0.015 eV/Å, looser than the program's default, on 3 k-points with a Gaussian smearing of 0.25 eV. Each energy is a single point on 24 k-points, at a smearing of 0.15 eV, with a search for lower electronic states, extrapolated to no smearing. In those the program solves a few k-points and interpolates to the rest, which isn't its default, and the search's trials take a coarser mesh. The other cells' meshes are about as dense. The other methods are such single points on r²SCAN's lowest structures, scaled to their own volume of Cu: PBEsol (360 eV, lengths × 0.9964) and RPBE (360 eV, lengths × 1.0269). Neighbours are an element's atoms up to 1.25 times as far as its nearest. A segregation energy is a form's energy less that of the guest's lowest form in the perfect crystal, so a negative one means that the interface binds it. Whether the guest would dissolve or precipitate isn't tested.", "known_errors": "In our tests on 6 cases at interfaces, twice the area moved the lowest segregation energy by 0.04 eV on average (8% of the mean size, and at most 0.11 eV), and the change in the work of separation by 0.07 eV on average (8% of the mean size, and at most 0.18 eV). Harder searches on other potentials found a form over 0.05 eV lower, in the bulk or at the interface, in none of 20 random cases, and on the faces in 4 of 20. None of those tests had a compound wire or SiO2. ", "lab_check": "Too few measurements could be compared to pass or fail our segregation energies at interfaces. Against the only one, a loosely measured enthalpy at Al's interface with Al₂O₃, r²SCAN bound the guest too weakly, by 57% of the measured size.", "clean_interface": {"method": "r²SCAN", "surface_cells_of_wire_and_partner": [10, 8], "angle_between_their_shortest_lattice_vectors_deg": 5.3, "wire_strain_percent": 0, "partner_principal_strains_percent": [-0.3, -2.3], "wire_thickness_A": 12.6, "partner_thickness_A": 9.0, "wire_atoms_in_a_full_layer": 20, "wire_atoms_added_at_the_interface": 0, "wires_outer_layers": [{"atoms": 20, "spacing_from_the_partners_first_layer_A": 2.25}], "pairs_across_the_interface": {"Cu-W": {"shortest_A": 2.62, "within_3.53_A": {"pairs_per_nm2": 57.8, "mean_A": 2.87}}}, "work_of_separation_J_m2": 3.78, "work_of_parting_one_layer_within_the_wire_J_m2": 3.18, "found_by": "learned potentials' searches over translations and the number of the wire's atoms, with the lowest forms relaxed in r²SCAN. The orientation and termination were chosen, and the interface was kept sharp."}, "in_the_perfect_crystal": [{"form": "in place of Cu", "r²SCAN": {"site_without_the_guest": {"neighbours": "12 Cu at a mean 2.53 Å", "Voronoi_volume_A3": 11.4}, "guest_to_neighbours_A": {"Cu": [2.54, 2.54, 2.54, 2.54, 2.54, 2.54, 2.54, 2.54, 2.54, 2.54, 2.55, 2.55]}, "guest_Voronoi_volume_A3": 11.7, "largest_move_of_the_host_A": 0.02, "guest_Bader_charge_e": 1.75}}], "at_the_interface": [{"form": "in place of Cu, 1.1 Å from the plane", "such_places_per_nm2": 3.61, "r²SCAN": {"site_without_the_guest": {"neighbours": "9 Cu at a mean 2.55 Å and 3 W at a mean 2.75 Å", "Voronoi_volume_A3": 12.4}, "guest_to_neighbours_A": {"Cu": [2.46, 2.51, 2.52, 2.53, 2.56, 2.58, 2.59, 2.64, 2.68], "W": [2.69, 2.8, 2.9]}, "guest_Voronoi_volume_A3": 12.7, "largest_move_of_the_host_A": 0.07, "guest_Bader_charge_e": 1.72, "segregation_energy_eV": -0.2}}, {"form": "in place of Cu, 1.1 Å from the plane", "such_places_per_nm2": 3.61, "r²SCAN": {"site_without_the_guest": {"neighbours": "9 Cu at a mean 2.54 Å and 3 W at a mean 2.81 Å", "Voronoi_volume_A3": 12.2}, "guest_to_neighbours_A": {"Cu": [2.42, 2.5, 2.51, 2.51, 2.54, 2.59, 2.59, 2.64, 2.67], "W": [2.69, 2.74, 3.06]}, "guest_Voronoi_volume_A3": 12.5, "largest_move_of_the_host_A": 0.16, "guest_Bader_charge_e": 1.73, "segregation_energy_eV": -0.15}}, {"form": "in place of Cu, 1.1 Å from the plane (the roomiest site)", "such_places_per_nm2": 3.61, "r²SCAN": {"site_without_the_guest": {"neighbours": "9 Cu at a mean 2.55 Å and 3 W at a mean 2.78 Å", "Voronoi_volume_A3": 12.4}, "guest_to_neighbours_A": {"Cu": [2.46, 2.49, 2.53, 2.55, 2.57, 2.57, 2.63, 2.63, 2.64], "W": [2.69, 2.81, 2.93]}, "guest_Voronoi_volume_A3": 12.7, "largest_move_of_the_host_A": 0.08, "guest_Bader_charge_e": 1.71, "segregation_energy_eV": -0.15}}, {"form": "in place of Cu, 1.2 Å from the plane", "such_places_per_nm2": 3.61, "r²SCAN": {"site_without_the_guest": {"neighbours": "9 Cu at a mean 2.53 Å and 3 W at a mean 2.85 Å", "Voronoi_volume_A3": 12.2}, "guest_to_neighbours_A": {"Cu": [2.41, 2.49, 2.5, 2.53, 2.57, 2.58, 2.59, 2.59, 2.66], "W": [2.69, 2.75, 3.15]}, "guest_Voronoi_volume_A3": 12.6, "largest_move_of_the_host_A": 0.13, "guest_Bader_charge_e": 1.73, "segregation_energy_eV": -0.11}}, {"form": "in place of Cu, 3.1 Å from the plane", "such_places_per_nm2": 3.61, "r²SCAN": {"site_without_the_guest": {"neighbours": "12 Cu at a mean 2.54 Å", "Voronoi_volume_A3": 11.6}, "guest_to_neighbours_A": {"Cu": [2.51, 2.52, 2.53, 2.55, 2.55, 2.55, 2.55, 2.56, 2.57, 2.57, 2.59, 2.68]}, "guest_Voronoi_volume_A3": 11.8, "largest_move_of_the_host_A": 0.06, "guest_Bader_charge_e": 1.7, "segregation_energy_eV": -0.08}}, {"form": "in place of Cu, 1.2 Å from the plane", "such_places_per_nm2": 3.61, "r²SCAN": {"site_without_the_guest": {"neighbours": "9 Cu at a mean 2.52 Å and 2 W at a mean 2.65 Å", "Voronoi_volume_A3": 12.1}, "guest_to_neighbours_A": {"Cu": [2.41, 2.42, 2.5, 2.51, 2.53, 2.54, 2.55, 2.65, 2.66], "W": [2.7, 2.71]}, "guest_Voronoi_volume_A3": 12.4, "largest_move_of_the_host_A": 0.06, "guest_Bader_charge_e": 1.73, "segregation_energy_eV": -0.08}}, {"form": "in place of Cu, 3.2 Å from the plane (the tightest site)", "such_places_per_nm2": 3.61, "r²SCAN": {"site_without_the_guest": {"neighbours": "12 Cu at a mean 2.53 Å", "Voronoi_volume_A3": 11.4}, "guest_to_neighbours_A": {"Cu": [2.5, 2.5, 2.53, 2.53, 2.54, 2.54, 2.54, 2.56, 2.56, 2.57, 2.59, 2.59]}, "guest_Voronoi_volume_A3": 11.7, "largest_move_of_the_host_A": 0.07, "guest_Bader_charge_e": 1.75, "segregation_energy_eV": 0.0}}], "lowest_form": {"segregation_energy_eV": {"r²SCAN": -0.2, "PBEsol": -0.13, "RPBE": -0.23}, "agreement": "The methods agree on the sign. In r²SCAN, PBEsol and RPBE the interface binds the guest. They span 0.10 eV, or 43% of the largest."}, "cohesion": {"method": "The cell is parted between its two materials by 13 Å of vacuum, with a dipole correction, and relaxed. The change in the work of separation is the guest's energy on the faces less that in its lowest form at the interface (Rice and Wang's measure), so a positive one strengthens it and a negative one embrittles it. This is ideal brittle parting, with no plasticity, and it matters only as far as the guest gathers there. r²SCAN relaxed 3 of the potential's forms on the faces. The two materials stay joined at the cell's second interface.", "lab_check": "This sort missed its lab check, of the sign of a guest's effect on adhesion. With the guest in the lowest form that counted on either face, r²SCAN (in some cases r²SCAN+rVV10) had the right sign in 12 of 13 cases where it lowers a measured adhesion, and in 6 of 11 where it raises one (3 of 11 before we found values on oxides' faces unsound, and stopped counting them). With the guest kept on the wire's face those were 9 of 13 and 9 of 11. Most of the measurements are loose, and a bare face can be far more reactive than a real one.", "doubts": ["Some of these results are doubtful; see the notes after them."], "with_the_guest_on_the_face_of_the_wire": {"form": "in place of Cu, 0.1 Å beyond the outermost plane of the face of Cu", "r²SCAN": {"site_without_the_guest": {"neighbours": "9 Cu at a mean 2.52 Å"}, "guest_to_neighbours_A": {"Cu": [2.54, 2.54, 2.54, 2.54, 2.54, 2.54, 2.62, 2.63, 2.63]}, "largest_move_of_the_host_A": 0.02, "guest_Bader_charge_e": 1.36, "change_in_work_function_eV": 0.01, "segregation_energy_eV": -0.18}, "change_in_work_of_separation_eV_per_guest": {"r²SCAN": 0.03, "PBEsol": -0.05, "RPBE": 0.21}, "at_this_coverage": {"r²SCAN": {"J_m2": 0.0, "percent_of_the_clean_work": 0.1}}, "agreement": "In RPBE it raises the work of separation of the interface. In r²SCAN and PBEsol the value is within 0.05 eV of zero. They span 0.26 eV, or 124% of the largest."}, "with_the_guest_on_the_face_of_the_other_material": {"form": "added, 2.0 Å beyond the outermost plane of the face of W", "r²SCAN": {"guest_to_neighbours_A": {"W": [2.56, 2.56, 2.87, 2.87]}, "largest_move_of_the_host_A": 0.08, "guest_Bader_charge_e": 0.83, "change_in_work_function_eV": -0.25, "segregation_energy_eV": 0.27}, "change_in_work_of_separation_eV_per_guest": {"r²SCAN": 0.48, "PBEsol": 0.45}, "at_this_coverage": {"r²SCAN": {"J_m2": 0.07, "percent_of_the_clean_work": 1.8}}}, "notes_on_the_results": {"doubts": ["The clean Cu parts more easily within itself, so this isn't where the joint would break, and its own atoms may also gain by staying on the other face."]}}, "structure": {"about": "The lowest form at the interface, relaxed in r²SCAN, in Å, from the guest outwards. The interface is normal to z.", "cell": [[0.0, 8.758, 0.0], [-12.641, 0.0, 0.0], [0.0, 0.73, 21.605]], "atoms": "Al 0.00 0.00 0.00; Cu 1.30 2.09 -0.02; Cu 1.27 0.47 -2.11; Cu -1.30 0.50 -2.09; Cu -1.31 2.16 0.03; Cu 2.54 -0.27 -0.08; Cu -2.57 -0.14 -0.04; Cu -1.30 -2.24 0.03; Cu 1.27 -2.31 -0.02; Cu -0.02 -1.69 -2.07; W 0.11 -1.46 2.26; W -1.48 0.73 2.26; W 1.69 0.75 2.23; Cu -0.02 2.68 -2.06; W 0.11 2.92 2.24; Cu -2.57 -1.73 -2.11; Cu 2.54 -1.78 -2.14; W -3.05 -1.44 2.22; Cu 3.79 1.75 -0.08; W 3.27 -1.41 2.20; Cu 2.54 2.61 -2.14; Cu -2.57 2.65 -2.10; Cu -3.82 1.88 -0.09; Cu -0.03 1.17 -4.14; Cu 0.00 4.35 0.04; Cu 3.81 0.36 -2.16; Cu -3.85 0.40 -2.14; Cu -1.29 -1.02 -4.14; Cu 1.24 -1.03 -4.16; W -1.47 -3.65 2.24; W 0.11 0.75 4.48; Cu -3.82 -2.50 -0.09; W 1.69 -3.63 2.22; Cu -1.29 -3.89 -2.07; Cu 3.78 -2.62 -0.08; Cu 1.26 -3.91 -2.09; W -3.06 2.95 2.21; Cu 2.54 4.12 -0.08; W -1.48 -1.44 4.48; W 3.27 2.97 2.20; Cu -2.57 4.23 -0.03; W 1.69 -1.43 4.47; Cu 2.51 1.14 -4.19; Cu -2.57 1.16 -4.16; Cu 5.04 -0.55 -0.03; Cu -5.07 -0.47 -0.07; W -4.63 0.79 2.20; Cu -0.03 -3.21 -4.13; W 4.85 0.81 2.20; W -3.06 0.76 4.46; Cu 1.24 3.35 -4.15; Cu -1.29 3.36 -4.13; W -1.48 2.94 4.47; W 3.26 0.78 4.45; W 1.69 2.95 4.46; Cu 3.77 -1.08 -4.22; W 0.11 -3.63 4.47; Cu -3.83 -1.06 -4.19; Cu 5.05 -1.87 -2.15; Cu -5.11 -1.84 -2.15; Cu -2.56 -3.23 -4.15; Cu 2.51 -3.24 -4.19; Cu -3.85 -3.98 -2.14; Cu 3.81 -4.02 -2.16; Cu 5.05 2.51 -2.16; Cu -5.11 2.54 -2.16; Cu -0.05 -0.28 -6.21; W -4.63 -3.59 2.20; Cu 5.04 3.83 -0.03; Cu -5.07 3.91 -0.07; W 4.85 -3.57 2.21; W -3.06 -3.62 4.46; Cu 6.31 1.63 -0.03; Cu 3.78 3.30 -4.22; Cu -3.83 3.32 -4.19; W -4.63 -1.41 4.45; W 3.26 -3.60 4.45; Cu 1.21 1.90 -6.22; Cu -1.30 1.91 -6.20; Cu 6.29 0.32 -2.15; Cu 5.03 1.10 -4.24; Cu -5.10 1.11 -4.22; W 4.84 -1.40 4.45; Cu 2.48 -0.32 -6.25; Cu -2.56 -0.29 -6.22; W -6.21 -1.38 2.21; Cu 1.21 -2.49 -6.21; Cu -1.30 -2.47 -6.20; Cu 6.31 -2.75 -0.03; W 0.10 -1.44 6.74; W -1.48 0.75 6.73; W 1.68 0.76 6.73; W -4.63 2.97 4.45; W 4.84 2.98 4.45; W -6.21 3.00 2.21; Cu 5.03 -3.28 -4.23; W 0.10 2.94 6.74; Cu -5.09 -3.27 -4.22; Cu -0.05 4.09 -6.20; W -3.06 -1.43 6.73; Cu 3.75 1.85 -6.28; Cu -3.83 1.87 -6.25; W 3.26 -1.41 6.72; Cu 6.29 -1.09 -4.23; W -6.21 0.79 4.44; Cu 3.75 -2.53 -6.28; Cu -3.83 -2.51 -6.25; Cu 6.29 -4.06 -2.15; W -1.48 -3.63 6.74; W 1.68 -3.62 6.73; Cu 2.48 4.06 -6.24; Cu -2.56 4.08 -6.22; W -3.06 2.95 6.73; W 3.26 2.97 6.72; Cu 5.02 -0.36 -6.30; Cu -5.10 -0.34 -6.28; W -4.64 0.78 6.72; Cu 6.29 3.29 -4.23; W 4.84 0.79 6.71; Cu 1.19 0.46 -8.28; Cu -1.30 0.50 -8.28; W -6.21 -3.59 4.45; Cu -0.06 -1.70 -8.28; Cu -0.06 2.68 -8.28; Cu -2.55 -1.72 -8.28; Cu 2.45 -1.78 -8.30; W -4.64 -3.60 6.72; W 0.10 0.73 8.97; Cu 5.02 4.02 -6.30; W 4.84 -3.59 6.71; Cu 2.45 2.60 -8.30; Cu -5.10 4.04 -6.28; Cu -2.55 2.65 -8.28; Cu 6.28 1.83 -6.31; Cu 3.73 0.35 -8.34; Cu -3.81 0.41 -8.30; W -1.48 -1.46 8.97; Cu 1.19 -3.92 -8.27; Cu -1.30 -3.88 -8.28; W 1.68 -1.43 8.98; W -6.22 -1.40 6.71; Cu 6.28 -2.55 -6.30; W -3.06 0.76 8.98; W -1.48 2.92 8.97; W 3.26 0.79 8.96; W 1.68 2.95 8.98; W -6.22 2.98 6.71; W 0.10 -3.65 8.97; Cu 5.00 -1.88 -8.37; Cu -5.09 -1.84 -8.33; Cu -3.81 -3.97 -8.30; Cu 3.73 -4.03 -8.34; Cu 5.00 2.50 -8.37; Cu -5.09 2.54 -8.34; W -3.06 -3.62 8.98; W -4.64 -1.40 8.96; W 3.26 -3.59 8.96; W 4.84 -1.38 8.94; Cu 1.21 -0.92 -10.35; Cu 6.27 0.31 -8.37; Cu -0.05 1.37 -10.40; Cu -1.33 -0.81 -10.40; W -4.64 2.98 8.96; W 4.84 3.00 8.94; Cu 2.46 1.10 -10.34; Cu -2.59 1.27 -10.35; Cu -0.05 -3.00 -10.40; W -6.22 0.81 8.94; Cu 1.21 3.46 -10.35; Cu -1.33 3.56 -10.40; Cu -3.84 -1.08 -10.34; Cu -2.59 -3.11 -10.35; Cu 3.71 -1.25 -10.40; Cu 2.46 -3.27 -10.34; Cu 6.27 -4.06 -8.37; W -6.22 -3.57 8.94; Cu 3.71 3.13 -10.40; Cu -3.84 3.29 -10.34; Cu -5.09 0.94 -10.40; Cu 4.98 0.83 -10.47; Cu -5.09 -3.44 -10.40; Cu 4.98 -3.55 -10.47; Cu 6.28 -1.36 -10.47; Cu 6.28 3.02 -10.47"}, "run_times": ["relaxations with the learned potential PET-MAD, which propose the guest's sites, 3 runs (108 to 184 atoms): 103 to 328 s each on 16 vCPUs (AMD EPYC, Intel Xeon).", "r²SCAN relaxation, 4 runs (108 to 109 atoms): 95 to 259 s each on 8 vCPUs (AMD EPYC).", "r²SCAN single point, with a search for lower electronic states, in the DFT code, 9 runs (108 to 184 atoms): 354 to 2,052 s each on 16 vCPUs (AMD EPYC, AMD EPYC 9755, Intel Xeon).", "r²SCAN single point, with a search for lower electronic states, in the DFT code (108 atoms): 31 s on one H200.", "PBEsol stresses of the perfect crystal, for its lattice, in the DFT code (1 atoms): 4 s on 16 vCPUs (AMD EPYC).", "PBEsol single point, with a search for lower electronic states, in the DFT code, 2 runs (108 atoms): 319 to 424 s each on 8 vCPUs (AMD EPYC).", "RPBE stresses of the perfect crystal, for its lattice, in the DFT code (1 atoms): 5 s on 16 vCPUs (AMD EPYC).", "RPBE single point, with a search for lower electronic states, in the DFT code, 2 runs (108 atoms): 466 to 614 s each on 8 vCPUs (AMD EPYC).", "r²SCAN relaxation, 14 runs (184 to 185 atoms): 180 to 472 s each on 16 vCPUs (AMD EPYC, AMD EPYC 9755, Intel Xeon, Intel Xeon 6975P-C).", "PBEsol single point, with a search for lower electronic states, in the DFT code, 2 runs (184 atoms): 606 to 815 s each on 16 vCPUs (AMD EPYC, Intel Xeon).", "RPBE single point, with a search for lower electronic states, in the DFT code, 2 runs (184 atoms): 711 to 890 s each on 16 vCPUs (AMD EPYC, Intel Xeon).", "r²SCAN single point, with a search for lower electronic states, in the DFT code (184 atoms): 1,166 s on 32 vCPUs (AMD EPYC).", "r²SCAN single point, with a search for lower electronic states, in the DFT code, 2 runs (184 to 185 atoms): 81 to 85 s each on one H100.", "PBEsol single point, with a search for lower electronic states, in the DFT code, 3 runs (184 to 185 atoms): 32 to 42 s each on one H100.", "RPBE single point, with a search for lower electronic states, in the DFT code, 3 runs (184 to 185 atoms): 34 to 39 s each on one H100."]}